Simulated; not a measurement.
{"formula": "CsLiCeO3", "space_group": "Cmcm", "property": "effective masses", "method": {"name": "r²SCAN without spin–orbit coupling or phonons, as the bare bands' conductivity masses, averaged over each edge's carriers at 300 K", "program": "The DFT code and BoltzTraP2 26.3.1"}, "notes": ["A carrier's mass is the harmonic mean over directions.", "The distance to the next band is the least at one k-point, among the states within 0.1 eV of the edge.", "A density-of-states mass gives the effective density of states at 300 K, and can lie under the conductivity mass where a band isn't parabolic.", "Values are capped at 50 mₑ. A heavier mass is only rough, and the interpolation's noise can make it far too light.", "Coordinates of k are in the reciprocal axes of the conventional cell.", "The remaining notes are on the crystal's structure and ground state.", "The gap in r²SCAN is typically 20 to 30% too narrow, by our tests."], "caution": "Some of these results are doubtful; see the notes after them.", "structure": {"cell": {"a": 3.591, "b": 13.016, "c": 9.01}, "sites": [["Cs", "4c", 0, 0.2653, 0.25], ["Li", "4c", 0, 0.5425, 0.25], ["Ce", "4a", 0, 0, 0], ["O", "4c", 0, 0.9705, 0.25], ["O", "8f", 0, 0.4001, 0.5534]], "relaxed_in": "r²SCAN", "starting_structure": "a calculated one from the Alexandria database"}, "values": {"electron_mass_mₑ": 27, "electron_masses_by_direction_mₑ": {"along a": 15, "along c": 26, "along b": "over 50"}, "electron_density_of_states_mass_mₑ": 18, "effective_density_of_conduction_states_at_300_K_per_cm3": 1.9e+21, "conduction_bottom_at": "zone-boundary point k = (0, 1, 0)", "distance_to_the_next_conduction_band_eV": 0.0, "hole_mass_mₑ": 1.9, "hole_masses_by_direction_mₑ": {"along c": 0.74, "along a": 5.2, "along b": "over 50"}, "hole_density_of_states_mass_mₑ": 5.3, "effective_density_of_valence_states_at_300_K_per_cm3": 3e+20, "valence_top_at": "zone-boundary point k = (0.5, 0.5, 0)", "distance_to_the_next_valence_band_eV": 0.13}, "ground_state": {"method": "r²SCAN", "program": "dft", "energy_above_hull_meV_per_atom": 0, "magnetic_order": "none"}, "notes_on_the_results": {"notes": ["Electrons, whose edge lies at the zone-boundary point k = (0, 1, 0): 14.7 mₑ along a, 25.6 along c and 400 along b, with a harmonic mean of 27.4. Their density-of-states mass, with all bands and valleys, is 17.6 mₑ. At the edge's own wavevector, the next band lies 0.06 eV higher. Among the states within 0.1 eV of the edge, that vertical distance falls to zero.", "Holes, whose edge lies at the zone-boundary point k = (0.5, 0.5, 0): 0.74 mₑ along c, 5.17 along a and 3200 along b, with a harmonic mean of 1.94. Their density-of-states mass, with all bands and valleys, is 5.27 mₑ. At the edge's own wavevector, the next band lies 0.24 eV lower. Among the states within 0.1 eV of the edge, that vertical distance falls to about 0.13 eV.", "The conduction band may be cerium's 4f, which r²SCAN misplaces."], "on_the_method": {"known_error": "We have no test on bands as narrow as its electrons', whose masses depend strongly on the functional, and whose real carriers often hop as small polarons."}}, "run_times": {"this_property": ["r²SCAN single point with band energies (12 atoms, 40 k-points, bands at 66 k-points): 11 s on 4 vCPUs (AMD EPYC).", "r²SCAN single point with band energies, 4 runs (12 atoms, 40 k-points): from 8 s (bands at 320 k-points) to 12 s (bands at 287 k-points) on 16 vCPUs (AMD EPYC), summing to 41 s.", "BoltzTraP2, band interpolation and Boltzmann transport (12 atoms, 16 bands, 562 irreducible k-points): 12 s on 4 vCPUs (AMD EPYC).", "Together these used 12 vCPU-minutes."]}}